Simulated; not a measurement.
{"formula": "Mg2Pd8Ag", "space_group": "C2/m", "property": "Bader charges", "method": {"name": "r²SCAN, with Bader's analysis of the density", "program": "our DFT code", "known_error": "In our tests on over 100 crystals, our DFT code's and VASP's mean charges of an element differed by 0.01 e in the median, and by about 0.3 e at most, in perchlorates, where our DFT code's match a calculation with all the electrons."}, "notes": ["Sites are numbered by element in the order of the structure's list, and are given only where an element's atoms differ by 0.05 e or more.", "A Bader charge is not an oxidation state: in a salt it's usually smaller, and in an alloy it also counts how the atoms share the space.", "Our own script averages the atoms' charges, and gives any maximum of the density on a bond between two like atoms of a non-metal or metalloid to those atoms.", "Electrons between the atoms, as in an electride, count as an atom's unless the density has a maximum there."], "structure": {"cell": {"a": 14.039, "b": 3.987, "c": 6.302, "beta": 106.99}, "sites": [["Mg", "4i", 0.2757, 0, 0.3483], ["Pd", "4i", 0.0952, 0, 0.4585], ["Pd", "4i", 0.1807, 0, 0.9096], ["Pd", "4i", 0.3581, 0, 0.8065], ["Pd", "4i", 0.4551, 0, 0.2754], ["Ag", "2a", 0, 0, 0]], "relaxed_in": "r²SCAN", "starting_structure": "a calculated one from the Alexandria database"}, "values": {"mean_charges_e": {"Mg": 1.6, "Pd": -0.42, "Ag": 0.13}, "charges_of_unlike_sites_e": {"Pd1": -0.5, "Pd2": -0.43, "Pd3": -0.53, "Pd4": -0.21}, "mean_basin_volumes_Å3": {"Mg": 5.4, "Pd": 17.8, "Ag": 15.2}}, "ground_state": {"method": "r²SCAN", "program": "our DFT code", "energy_above_hull_meV_per_atom": 27, "magnetic_order": "none"}, "run_times": {"this_property": ["Our DFT code, r²SCAN single point with Bader charges (11 atoms, 600 k-points): 20 s on 16 vCPUs (AMD EPYC)."]}}